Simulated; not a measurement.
{"formula": "Cs2Be2AsP", "space_group": "Cm", "property": "orbital make-up of the electronic states", "method": {"name": "r²SCAN+rVV10, with Löwdin's projections of the states", "program": "our DFT code", "known_error": "In our tests on 61 crystals, our DFT code and VASP agreed within 0.05 eV on a centre and 1 point on a share nine times in ten, but another choice of orbitals often changes a share by 10 to 60% of itself, and typically moves a centre by 0.1 eV, or by 0.3 for an early metal's d and 0.7 for a metal's p."}, "notes": ["Our DFT code projects the states on free atoms' orbitals, made orthogonal by Löwdin's method, and our own script averages over energy, so counts and shares are approximate.", "A shell's centre is the mean energy of the middle 80% of its filled states, over all its element's atoms, and its marks are the means around their 10% and 90% points. Its count includes its share of the bonds, so a formally empty shell has one too.", "Energies are from the valence-band top, and states are counted down to −17 eV. A shell may have gaps between its marks, so its centre is a mean and needn't be a level. Weight in a distant band can pull a mark far out, and the centre too.", "The shares of the highest filled and the lowest empty state are means over any states that are degenerate with them. Those within 0.3 eV can differ, since a flatter band nearby can outweigh that state.", "The empty d shell of Cs isn't projected on, so the other atoms' shares take in part of that weight.", "These states are calculated without spin–orbit coupling, which would split Cs 5p.", "The remaining notes are on the crystal's structure and ground state.", "The gap in r²SCAN+rVV10 is typically 20 to 30% too narrow, by our tests."], "caution": "Some of these results are doubtful; see the notes after them.", "structure": {"cell": {"a": 13.84, "b": 3.807, "c": 6.566, "beta": 106.97}, "sites": [["Cs", "2a", 0, 0, 0], ["Cs", "2a", 0.1801, 0, 0.6217], ["Be", "2a", 0.3004, 0, 0.2234], ["Be", "2a", 0.869, 0, 0.3783], ["As", "2a", 0.4442, 0, 0.4969], ["P", "2a", 0.7335, 0, 0.1187]], "relaxed_in": "r²SCAN+rVV10", "starting_structure": "a calculated one from the Open Quantum Materials Database"}, "values": {"filled_shells": {"Cs 5p": {"electrons_per_atom": 5.9, "centre_eV": -9.17, "lower_mark_eV": -9.9, "upper_mark_eV": -8.7}, "As 4s": {"electrons_per_atom": 1.4, "centre_eV": -9.72, "lower_mark_eV": -11.1, "upper_mark_eV": -4.1}, "As 4p": {"electrons_per_atom": 4.0, "centre_eV": -1.69, "lower_mark_eV": -4.0, "upper_mark_eV": -0.5}, "P 3p": {"electrons_per_atom": 4.1, "centre_eV": -1.94, "lower_mark_eV": -4.1, "upper_mark_eV": -0.6}}, "shares_within_0.3_eV_of_the_valence_band_top_percent": {"As 4p": 48, "P 3p": 32, "the rest": 20}, "shares_within_0.3_eV_of_the_conduction_band_bottom_percent": {"As 4p": 5, "P 3p": 2, "the rest": 93}, "shares_of_the_highest_filled_state_percent": {"As 4p": 49, "P 3p": 33, "the rest": 19}, "shares_of_the_lowest_empty_state_percent": {"As 4p": 4, "P 3p": 2, "the rest": 94}}, "ground_state": {"method": "r²SCAN+rVV10", "program": "our DFT code", "energy_above_hull_meV_per_atom": 1, "magnetic_order": "none"}, "notes_on_the_results": {"notes": ["The highest energy at which Cs 5p holds most of the states is −8.48 eV, and the next band begins 3.90 eV above that.", "The rest of the states lies in shells that aren't named, such as most elements' outer s, or in no orbital, as between the atoms. At the conduction-band bottom it is so large that the named shells are a poor description. Most metals' empty p shells aren't projected on, so their neighbours' counts and shares take in part of that weight."]}, "run_times": {"this_property": ["Our DFT code, r²SCAN+rVV10 single point with density of states (6 atoms, 196 k-points, 2,025-point k-mesh for the density of states): 36 s on 16 vCPUs (Intel Xeon)."]}}